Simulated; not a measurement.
{"formula": "Zr2Ni2AlSb", "space_group": "I-42d", "property": "lattice thermal conductivity", "of": {"temperature_K": 600}, "method": {"name": "the phonons' Boltzmann equation with three-phonon, four-phonon and isotope scattering, and wave-like tunnelling between branches, on forces from r²SCAN", "program": "The DFT code, phono3py 4.13 and FourPhonon 1.3, with our own scripts for the force constants", "known_error": "In our test of r²SCAN near 300 K on 44 crystals that are bonded in three dimensions, it lay typically 13% above single crystals' measured values and 50% above polycrystals', and one in ten was off by a factor of 2."}, "notes": ["The crystal is taken as perfectly ordered, and any mixing of its elements on one kind of site, as in a solid solution, would usually lower the conductivity, and greatly if their masses differ widely.", "The conductivity is a mean over directions, for the perfect lattice as it is at 0 K, whether or not that survives to this temperature.", "The force constants were fitted to the forces in 118 randomly displaced supercells, with Born charges found by perturbation theory with r²SCAN.", "The strongest bonds set the cubic forces' share, which says little of a loosely held atom.", "The carriers' medians are weighted by the heat that each mode carries, and that of the free path needn't be the product of the other two. These medians follow whichever modes still carry the heat, so more scattering can raise them.", "Branches are counted from the lowest at each wavevector.", "The phonons' mesh has 810 wavevectors, and a listed mode's share of the heat is that of all its equivalent wavevectors together. The modes nearest Γ also stand for the longer waves that the mesh misses, so their shares, and those of the lowest frequencies, depend on the mesh.", "Tunnelling between branches is in the conductivity, and is left out of the shares of the heat and of the medians.", "Wavevectors q are in the reciprocal axes of the conventional cell.", "The values leave out spin–orbit coupling.", "The remaining notes are on the crystal's structure and ground state.", "In an intermetallic compound, boride, carbide or silicide of a transition metal, the gap in r²SCAN can be too wide as well as too narrow."], "structure": {"cell": {"a": 6.022, "c": 12.049}, "sites": [["Zr", "8c", 0, 0, 0.244], ["Ni", "8d", 0.2454, 0.25, 0.125], ["Al", "4a", 0, 0, 0], ["Sb", "4b", 0, 0, 0.5]], "relaxed_in": "r²SCAN", "starting_structure": "a calculated one from the Open Quantum Materials Database"}, "values": {"conductivity_W_per_m_K": 5.9, "conductivity_by_axis_W_per_m_K": {"a": 6.1, "b": 6.1, "c": 5.6}, "isotopically_pure_conductivity_W_per_m_K": 6.0, "conductivity_in_100_nm_grains_W_per_m_K": 4.3, "conductivity_by_axis_within_one_100_nm_grain_W_per_m_K": {"a": 4.4, "b": 4.4, "c": 4.0}, "frequency_below_which_heat_is_carried_in_100_nm_grains_cm-1": {"50%": 88, "90%": 168}, "percent_of_heat_by_the_lowest_three_branches_in_100_nm_grains": 65, "lattice_thermal_diffusivity_mm2_per_s": 2.7, "isochoric_heat_capacity_MJ_per_m3_K": 2.23, "heat_carriers": {"median_free_path_nm": 28, "median_speed_km_per_s": 3.2, "median_lifetime_ps": 7.9, "percent_of_heat_capacity_that_carries_half_the_heat": 1.3}, "frequency_below_which_heat_is_carried_cm-1": {"50%": 75, "90%": 158}, "percent_of_heat_by_frequency_cm-1": {"0 to 40": 19, "40 to 60": 20, "60 to 80": 18, "80 to 100": 13, "100 to 120": 8, "120 to 140": 6, "140 to 160": 8, "160 to 180": 5, "over 180": 5}, "percent_of_heat_by_branch": {"1": 21, "2": 25, "3": 28, "4": 4, "5": 1, "6": 1, "7 to 36": 21}, "modes_that_carry_the_most_heat": [{"branch": 3, "at": "q = (1/9, 0, 0)", "equivalent_wavevectors": 4, "frequency_cm-1": 38, "speed_km_per_s": 6.0, "lifetime_ps": 37, "percent_of_heat": 4.3}, {"branch": 3, "at": "q = (1/9, 0, 1/5)", "equivalent_wavevectors": 8, "frequency_cm-1": 48, "speed_km_per_s": 5.7, "lifetime_ps": 25, "percent_of_heat": 4.2}, {"branch": 3, "at": "q = (1/9, 1/9, 1/5)", "equivalent_wavevectors": 8, "frequency_cm-1": 59, "speed_km_per_s": 5.5, "lifetime_ps": 17, "percent_of_heat": 2.5}, {"branch": 3, "at": "q = (0, 0, 1/5)", "equivalent_wavevectors": 2, "frequency_cm-1": 33, "speed_km_per_s": 6.0, "lifetime_ps": 40, "percent_of_heat": 2.0}, {"branch": 3, "at": "q = (1/9, 1/9, 0)", "equivalent_wavevectors": 4, "frequency_cm-1": 51, "speed_km_per_s": 5.7, "lifetime_ps": 22, "percent_of_heat": 1.9}, {"branch": 2, "at": "q = (1/9, 0, 1/5)", "equivalent_wavevectors": 8, "frequency_cm-1": 30, "speed_km_per_s": 3.6, "lifetime_ps": 28, "percent_of_heat": 1.9}, {"branch": 3, "at": "q = (2/9, 1/9, 1/5)", "equivalent_wavevectors": 16, "frequency_cm-1": 85, "speed_km_per_s": 5.3, "lifetime_ps": 7.8, "percent_of_heat": 1.7}, {"branch": 1, "at": "q = (1/9, 0, 1/5)", "equivalent_wavevectors": 8, "frequency_cm-1": 27, "speed_km_per_s": 3.2, "lifetime_ps": 28, "percent_of_heat": 1.5}], "heat_capacity_weighted_anharmonic_linewidth_percent_of_frequency": 1.2, "cubic_forces_at_classical_thermal_displacements_percent_of_harmonic": 17, "four_phonon_percent_of_heat_carrying_phonons_scattering": 6, "tunnelling_percent_of_conductivity": 5}, "ground_state": {"method": "r²SCAN", "program": "dft", "energy_above_hull_meV_per_atom": 0, "magnetic_order": "none"}, "notes_on_the_results": {"notes": ["The conductivity would be 6% higher without four-phonon scattering, and unchanged in the relaxation-time approximation.", "Our own correction for the longest sound waves, which phono3py's mesh samples poorly, gives 10% of the conductivity.", "The grains' walls are taken to scatter every phonon. The conductivity in grains includes 0.32 W/(m K) of tunnelling, which was calculated again with the walls' scattering added to the modes' widths. The values by axis within one grain include tunnelling.", "Tunnelling isn't calculated again for the mean values without four-phonon scattering and with one isotope of each element, but is held at 0.32 W/(m K).", "By the fitted force constants, the lowest optical mode at Γ is 105 cm⁻¹, moving the atoms mostly along c, with 51% of its kinetic energy on Sb and 44% on Zr; and the lowest mode of the waves that double the cell, at the zone-boundary point q = (0, 0, 1), is 80 cm⁻¹, moving the atoms mostly perpendicular to c, with 43% of its kinetic energy on Sb, 35% on Zr and 19% on Ni. A mode can be low because its atoms are heavy, so these shares needn't show which atom is held most loosely.", "A separate calculation of its harmonic spectrum, by frozen waves, found no imaginary mode at its own wavevectors."]}, "run_times": {"this_property": ["Drawing of randomly displaced supercells: 1 s on 4 vCPUs (AMD EPYC).", "r²SCAN single point, 118 runs: from 10 s (36 atoms, 12 k-points) to 34 s (60 atoms, 12 k-points) on 16 vCPUs (AMD EPYC), summing to 36 min.", "r²SCAN single point, 4 runs (36 atoms, 9 k-points): 21 to 24 s each on 4 vCPUs (AMD EPYC), summing to 91 s.", "r²SCAN DFPT permittivity and Born charges with their ground state (12 atoms, 200 k-points, further k-points of its own for the field's response): 68 s on 16 vCPUs (AMD EPYC).", "phono3py and FourPhonon, phonon Boltzmann transport with three-phonon scattering and randomly sampled four-phonon processes, after a fit of force constants to given forces (12 atoms, 810 three-phonon q-points): 4.0 min on 16 vCPUs (AMD EPYC).", "Together these used 11 vCPU-hours."]}}